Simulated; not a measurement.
{"formula": "TaNi2Pd", "space_group": "I4/mmm", "property": "optical response and colour of a metal", "method": {"name": "r²SCAN", "program": "dft", "known_error": "In our tests on 21 metals, its reflectance near 633 nm missed the measured one by 4 percentage points in the median, but by 19 to 28 in copper, TiN and AuAl₂, and in an earlier test by 38 in VN."}, "notes": ["The spectrum is that of independent particles, without local fields or spin–orbit coupling. The free electrons' damping isn't calculated, but taken as 0.1 eV. The transitions between bands are smeared by 0.1 eV, and their lifetimes, which would smooth peaks and dips, are left out.", "A reflectance is a flat surface's at normal incidence, and the colour is that of its mirror reflection in daylight. They and ε are means over polarisations. The film is free-standing and has that mean ε, and the sunlight is AM1.5G. The sphere is far smaller than the wavelength, and a value for a range is a mean over photon energy.", "The lowest plasmon is taken as the first energy at which ε₁ rises through zero with an ε₂ under 2, or under 5 if that zero is sharp. The strongest peak of energy loss can lie far higher. Over 8 eV ε₁ often grazes zero, so the plasmon can be many eV wide, and another zero could have counted. Its energy hasn't been tested against measurement."], "values": {"unscreened_plasma_energy_of_free_electrons_eV": 4.46, "least_unscreened_plasma_energy_over_polarisations_eV": 4.11, "polarisation_of_plasmon_and_onset": "across c", "lowest_plasmon_eV": 15.27, "interband_onset_eV": 0.47, "reflectance_percent": {"450 nm": 57, "550 nm": 55, "633 nm": 55, "650 nm": 55}, "permittivity_at_633_nm": {"ε1": 17, "ε2": 29}, "interband_ε2": {"0.5 eV": 2.0, "0.75 eV": 10, "1 eV": 17, "1.25 eV": 21, "1.5 eV": 26, "2 eV": 30, "3 eV": 33, "5 eV": 9.8}, "colour_CIELAB": {"L*": 79, "a*": 2, "b*": -2, "C*": 3}, "sunlight_absorbed_by_an_opaque_piece_percent": 45, "daylight_through_a_10_nm_film_percent": 14, "width_of_hyperbolic_range_eV": 0.0, "absorption_of_a_small_sphere_in_water_um2_per_um3": {"400 to 700 nm": 7.1, "700 to 1350 nm": 3.0}, "mean_interband_ε2_from_800_to_2500_nm": 16}, "structure": {"cell": {"a": 3.761, "c": 7.425}, "sites": [["Ta", "2a", 0, 0, 0], ["Ni", "4d", 0, 0.5, 0.25], ["Pd", "2b", 0, 0, 0.5]], "relaxed_in": "r²SCAN", "starting_structure": "a calculated one from the Open Quantum Materials Database"}, "ground_state": {"method": "r²SCAN", "program": "dft", "energy_above_hull_meV_per_atom": 65, "magnetic_order": "none"}, "notes_on_the_results": {"notes": ["The free electrons' plasma energy is 4.46 eV (4.6 across c and 4.1 along c). The plasmon is given for light polarised across c, where the crystal conducts best. That polarisation's ε₁ first rises through zero at 0.71 eV, but with an ε₂ of 15 that is too damped to count as a plasmon. The lowest zero that is sharp, or has little loss, is the plasmon at 15.27 eV.", "Up to 8 eV, the mean ε₂ of the transitions between bands has local peaks of 32 at 2.1 eV and 33 at 3.0 eV. For light polarised across c, the ε₂ of the transitions between bands first reaches 1 at 0.47 eV. A clear window, in which it stays under 1 just above the plasmon, is looked for only where the plasmon lies under 5 eV.", "Between 0.5 and 5 eV, a small sphere of it in water absorbs with its most prominent peak at 0.67 eV, where its cross-section for each volume is 4.6 μm² per μm³ and ε is −5.2 + 15i for the polarisation that absorbs most. By 5 eV that cross-section has risen further, to 50. The sphere's plasmon needs ε₁ near −3.5 and a small ε₂.", "From 2.93 eV to 3.14 eV, ε₁ is negative for one polarisation and positive for another, and that is the widest of several such stretches. But to count as hyperbolic it has to be larger in size than ε₂ in both, and no such range is 0.05 eV wide. Within that stretch it comes nearest at 3.06 eV, where ε is −4.4 + 30i across c and 5.1 + 37i along c."]}, "run_times": {"this_property": ["r²SCAN single point with independent-particle optics (4 atoms, 1,024 k-points, 72 bands, k·p interpolation between the k-points): 39 s on 4 vCPUs (AMD EPYC)."]}}